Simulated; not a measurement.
{"formula": "BaNb2O3(AsO4)2", "space_group": "R-3m", "property": "Seebeck coefficient against doping and temperature", "of": {"carriers": "holes"}, "method": {"name": "Boltzmann equation at a constant relaxation time, on r²SCAN's bands with spin–orbit coupling", "program": "The DFT code and BoltzTraP2 26.3.1", "known_error": "In our only tests with gaps over 1 eV in r²SCAN, on three oxides and TiCoSb, whose gaps reach 2.2 eV, it fell short of all 14 measured coefficients, typically by a third. Our checks add no k-points between the lines that a note describes, so a value can occasionally be off by several times what they show, above all where many bands cross near an edge, as in a supercell."}, "notes": ["Each mass is that of one parabolic band with as many holes and the same conductivity or Seebeck coefficient.", "The values without an axis are for grains of all orientations side by side.", "While one sign of carrier conducts, the coefficient depends on how the relaxation time changes with energy, and not on its length. The second set of values has scattering in proportion to the density of states, which in doped crystals missed measurements by more, nearly always falling short, and sometimes had the wrong sign.", "Doping only moves the Fermi level in the static crystal's bands, which is crude at 10²¹ per cm³. Phonon drag and polarons are left out, and whether the crystal can be so doped or so heated isn't calculated.", "The remaining notes are on the crystal's structure and ground state.", "The gap in r²SCAN is typically 20 to 30% too narrow, by our tests."], "caution": "Some of these results are doubtful; see the notes after them.", "structure": {"cell": {"a": 5.463, "c": 28.889}, "sites": [["Ba", "3a", 0, 0, 0], ["Nb", "6c", 0, 0, 0.1304], ["As", "6c", 0, 0, 0.3977], ["O", "6c", 0, 0, 0.3406], ["O", "9d", 0.5, 0, 0.5], ["O", "18h", 0.1652, 0.8348, 0.0844]], "relaxed_in": "r²SCAN", "starting_structure": "a calculated one, made by putting other elements into a structure from the Materials Project or the Crystallography Open Database and relaxing it with the learned potential PET-OMat"}, "values": {"net_doping_per_cm3": [1e+18, 1e+19, 1e+20, 1e+21], "seebeck_coefficient_microvolt_per_K": {"300 K": [766, 568, 370, 174], "600 K": [811, 612, 414, 213], "900 K": [845, 646, 448, 250]}, "seebeck_coefficient_with_scattering_by_density_of_states_microvolt_per_K": {"300 K": [685, 487, 295, 143], "600 K": [810, 611, 414, 226], "900 K": [851, 653, 454, 258]}, "seebeck_coefficient_by_axis_microvolt_per_K": {"a": {"300 K": [765, 567, 369, 174], "600 K": [818, 620, 421, 223], "900 K": [856, 658, 460, 262]}, "c": {"300 K": [768, 570, 372, 174], "600 K": [798, 600, 401, 198], "900 K": [824, 626, 427, 226]}}, "conductivity_over_relaxation_time_1e18_per_ohm_m_s": {"300 K": [0.0061, 0.061, 0.6, 5.3], "600 K": [0.0039, 0.039, 0.38, 3.6], "900 K": [0.0031, 0.031, 0.31, 2.9]}, "conductivity_over_relaxation_time_by_axis_1e18_per_ohm_m_s": {"a": {"300 K": [0.0055, 0.055, 0.54, 4.8], "600 K": [0.0036, 0.036, 0.36, 3.3], "900 K": [0.003, 0.03, 0.3, 2.9]}, "c": {"300 K": [0.0073, 0.073, 0.72, 6.4], "600 K": [0.0044, 0.044, 0.44, 4.0], "900 K": [0.0033, 0.033, 0.32, 3.0]}}, "fermi_level_below_the_valence_band_top_eV": {"300 K": [-0.16, -0.1, -0.04, 0.02], "600 K": [-0.39, -0.27, -0.15, -0.03], "900 K": [-0.63, -0.45, -0.27, -0.08]}, "conductivity_mass_in_electron_masses": {"300 K": [4.6, 4.6, 4.7, 5.3], "600 K": [7.3, 7.3, 7.3, 7.9], "900 K": [9.1, 9.1, 9.2, 9.7]}, "seebeck_mass_in_electron_masses": {"300 K": [8.3, 8.3, 8.2, 7.7], "600 K": [5.8, 5.8, 5.8, 5.4], "900 K": [5.1, 5.1, 5.0, 4.9]}, "highest_power_factor_over_relaxation_time_1e10_W_per_m_K2_s": {"300 K": 16, "600 K": 16, "900 K": 18}, "doping_at_that_power_factor_per_cm3": {"300 K": 8e+20, "600 K": 1e+21, "900 K": 1e+21}, "seebeck_coefficient_at_that_power_factor_microvolt_per_K": {"300 K": 191, "600 K": 213, "900 K": 250}, "gap_of_these_bands_eV": 2.56}, "ground_state": {"method": "r²SCAN", "program": "dft", "energy_above_hull_meV_per_atom": 9, "magnetic_order": "none"}, "notes_on_the_results": {"notes": ["The bands have a gap of 2.56 eV, against a gap of 2.59 eV without spin–orbit coupling.", "Within 0.3 eV of their top, the valence bands have maxima at Γ (one valley), at Γ (one valley, 0.03 eV lower) and at Γ (one valley, 0.16 eV lower).", "The sums count the calculated bands' states within 1.2 eV of the band edges, with BoltzTraP2's limit on the Fermi function's argument (fd._FD_XMAX) set to 60. For the second set, our script finds the mean squared velocity at each energy in bins of 0.005 meV, on up to eight randomly shifted k-meshes.", "BoltzTraP2 interpolated the bands from 262 k-points that symmetry leaves distinct, and misses further points near the edges by about 1 meV. The crystal's lattice planes lie up to 9.6 Å apart, so each k-point near a band edge was put on a line of 16 across the zone, at right angles to those planes. As a check, the sums were repeated with lines of half as many, and with a Fourier series that is smoother from one line to the next, each time with other random shifts. That changes the given tables of Seebeck coefficients and conductivities by 1% or less, with a coefficient's size taken as at least 86 μV/K and at most 500.", "The highest power factor is sought among the dopings of 10¹⁷ to 10²¹ per cm³ that give the coefficient the carriers' own sign, and leave the Fermi level within 0.5 eV of the gap. At 600 and 900 K it is still rising at one of those limits."]}, "run_times": {"this_property": ["r²SCAN+SOC single point with band energies, 2 runs (16 atoms, 49 k-points): 21 s (bands at 28 k-points) and 53 s (bands at 128 k-points) on 16 vCPUs (Intel Xeon).", "r²SCAN+SOC single point with band energies (16 atoms, 49 k-points, bands at 144 k-points): 37 s on 16 vCPUs (Intel Xeon).", "BoltzTraP2, band interpolation and Boltzmann transport, 3 runs (16 atoms, 14 bands): from 15 s (134 irreducible k-points) to 20 s (262 irreducible k-points) on 4 vCPUs (AMD EPYC), summing to 55 s.", "BoltzTraP2, band interpolation and search for valleys (16 atoms, 14 bands, 124 irreducible k-points): 2 s on 4 vCPUs (AMD EPYC).", "Together these used 33 vCPU-minutes."]}}